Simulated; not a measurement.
{"material": "amorphous SiO₂/largely crystalline HfO₂ with an oxide layer of 50% Ce and 50% Ti", "family": "dipole layers between amorphous silica and largely crystalline hafnia", "design": {"dopant": "Ti", "codopant": "Ce", "share": 50}, "added_cations_1e14_per_cm2": {"Ce": 3.63, "Ti": 3.63}, "method": "Learned potentials made this structure. NEP89 quenched the two films, and PET-MAD relaxed them, and then, with every mass set to 25 u, melted the middle of the stack at 5000 K, held it at 3200 K for 4.5 ps, cooled it to 1400 K in 9 ps and then to 100 K, and relaxed it. r²SCAN at 500 eV (PAW, Γ point, dipole correction) then relaxed it for up to 12 steps, towards 0.12 eV/Å. Atoms tagged 0 stayed where the potentials put them, and those tagged 2 moved as one body. The undoped stacks' and crystalline oxides' values were calculated beforehand in the DFT code, with the same PAW files. A threshold shift is the vacuum step of a blank, which is the same stack with a layer of HfO₂, less this stack's.", "check_against_measurements": "This method missed its check: for six elements, differences between mean shifts were 0.32 V off, where 0.25 was allowed and predicting no change gives 0.44. That supports a large change's direction, and not its size. The other quantities are unchecked. No measured shift was compared for Ce. Measured with Ti alone, in other stacks: about +0.25 V for 1 nm of its oxide (Maeng et al., Applied Physics Letters 96, 082905, 2010).", "limits": "There is no silicon channel, gate metal or fixed charge, and the layer was put at the interface by hand. The potentials have no explicit long-range electrostatics. PET-MAD's energies favour large dipoles more than r²SCAN's do, so it probably exaggerates differences between layers. The slab's free faces can set its gap. The melt's height is fixed by an assumed volume for each oxide, which the added thickness mostly repeats.", "note": "This is one small glass. Its step scatters from glass to glass by 0.6 to 1.2 V, depending on the layer, so only the mean of many is a prediction. A state's shares are as the DFT code divides it among the atoms, and another division would give other shares.", "zero_of_the_shifts": "The blank only adds HfO₂ to HfO₂, which should shift nothing, yet its vacuum step lies 0.26 ± 0.05 V from that of the stack with no layer, for an unknown cause. So the zero of these shifts is unsure by about that much, and those from the blank were mostly more negative than the measured ones.", "threshold_shift_of_all_cells_V": {"mean": -0.348, "standard_error": 0.055, "cells": 124, "mean_from_the_stack_with_no_layer": -0.085}, "r2SCAN": {"vacuum_step_hafnia_less_silica_eV": -0.132, "slab_gap_eV": 0.683, "highest_filled_state_shares": {"O": 0.95, "Si": 0.0, "Hf": 0.05, "Ti": 0.0, "Ce": 0.0}, "lowest_empty_state_shares": {"O": 0.04, "Si": 0.0, "Hf": 0.0, "Ti": 0.0, "Ce": 0.96}, "threshold_shift_V": -1.264, "largest_force_left_eV_per_angstrom": 0.07, "dopants": {"Ce": {"effective_coordination_number": 4.34, "oxygen_bond_angstrom": 2.179, "share_of_its_oxygens_on_Si": 0.37, "share_of_its_oxygens_on_Hf": 0.58}, "Ti": {"effective_coordination_number": 4.09, "oxygen_bond_angstrom": 1.844, "share_of_its_oxygens_on_Si": 0.31, "share_of_its_oxygens_on_Hf": 0.62}}, "Si_O_Si_bridges": 42, "oxygens_on_one_Si": 12, "O_O_bonds": 0}, "structure_from_the_learned_potentials": {"cell_angstrom": [10.5, 10.5, 29.0], "elements": "O O Si O Si O O O O O Si Si O O O O O O O Si O O Si O O O O O Si O O O O Si O Si O Si O O Si O O O Si O O O Si O Si Si Si Si Si O O O O O O O O O Si Si Si Si O Si O Si O O O Hf O O O O O O O Hf Hf O O O O O Hf Hf O O O O O O Hf Hf O O Hf O Hf O O Hf Hf O Hf Hf O O Hf O Hf O O Hf O O O O O O Hf O Hf O O Hf O O O Hf O Hf Hf O O Hf Hf O Ti Ti O Ce O Ti O O O O O O O O O O Ce O Ce Ti Ce O O O", "tags": "111011001000011111000100110010101011101010011011010000000011000001111111212212121112222111212211112111111221122112221222212122221122111211222112111111111111111111111111", "positions_angstrom": [[1.67, 3.84, 11.741], [10.344, 4.689, 9.548], [1.214, 0.662, 9.135], [2.556, 7.418, 8.598], [1.601, 0.833, 12.035], [8.288, 1.583, 13.421], [2.048, 0.667, 7.772], [3.734, 3.728, 5.838], [1.237, 9.629, 9.669], [0.396, 8.59, 7.554], [4.088, 7.032, 8.248], [5.14, 9.681, 6.719], [4.251, 5.845, 7.161], [0.214, 1.591, 12.525], [6.001, 9.511, 12.797], [0.18, 6.07, 12.048], [0.236, 7.308, 9.824], [3.986, 5.696, 20.186], [7.866, 5.01, 7.449], [4.957, 4.532, 6.522], [5.914, 10.472, 7.921], [8.307, 10.416, 9.03], [1.022, 4.642, 8.412], [4.654, 8.32, 7.458], [8.674, 1.667, 10.834], [6.351, 9.093, 10.144], [7.579, 8.41, 7.75], [7.849, 2.363, 8.188], [0.372, 7.517, 16.026], [9.134, 9.117, 5.677], [6.384, 2.542, 15.217], [1.551, 3.405, 7.5], [7.039, 4.205, 9.864], [1.189, 8.236, 8.902], [6.114, 6.056, 11.698], [10.094, 6.005, 10.532], [4.329, 8.137, 11.466], [7.139, 3.821, 8.268], [3.562, 5.599, 11.507], [9.204, 5.132, 5.306], [2.877, 4.304, 10.801], [6.347, 9.361, 5.644], [3.873, 10.435, 6.046], [2.365, 4.823, 9.347], [5.327, 9.445, 11.358], [7.524, 7.031, 5.563], [7.726, 4.218, 12.509], [1.829, 1.311, 10.487], [2.306, 0.413, 6.188], [4.569, 0.369, 11.029], [7.704, 5.474, 5.9], [7.001, 9.549, 8.744], [0.225, 5.644, 5.694], [2.143, 3.384, 5.958], [7.676, 8.526, 6.124], [5.615, 3.677, 7.739], [6.231, 4.824, 5.494], [2.024, 1.841, 5.454], [4.964, 6.584, 9.49], [10.329, 1.434, 8.812], [0.423, 7.21, 5.238], [0.58, 5.734, 7.287], [1.295, 9.807, 5.522], [1.266, 4.502, 5.129], [0.193, 8.676, 5.962], [4.738, 6.609, 11.088], [7.337, 5.101, 11.198], [8.76, 1.432, 9.219], [8.5, 6.134, 10.725], [9.183, 0.951, 12.233], [3.93, 3.047, 10.71], [4.294, 1.825, 11.709], [9.216, 6.988, 22.036], [9.382, 10.134, 17.187], [7.466, 9.74, 23.81], [5.719, 8.451, 23.43], [2.318, 3.568, 14.712], [2.22, 4.468, 21.847], [0.45, 5.8, 20.106], [3.97, 2.058, 23.869], [9.944, 5.218, 14.658], [9.576, 8.281, 15.317], [3.372, 3.12, 19.405], [9.222, 3.209, 23.434], [0.468, 0.624, 22.336], [5.724, 4.459, 21.85], [0.472, 2.058, 23.863], [4.614, 10.169, 17.593], [1.291, 8.439, 16.975], [7.469, 3.144, 20.316], [9.217, 8.452, 23.429], [9.116, 10.219, 19.412], [3.963, 9.742, 23.804], [7.467, 7.3, 23.857], [3.84, 8.301, 15.419], [7.822, 6.885, 17.553], [4.012, 0.727, 20.228], [9.406, 1.692, 18.559], [7.468, 5.868, 22.33], [0.084, 1.168, 16.858], [7.444, 0.412, 20.316], [9.753, 8.369, 19.233], [6.295, 5.848, 16.469], [0.413, 0.495, 20.275], [9.241, 6.534, 19.085], [3.965, 7.302, 23.856], [3.968, 4.497, 23.802], [2.146, 1.451, 19.7], [7.952, 8.734, 16.64], [0.464, 9.743, 23.801], [3.966, 5.871, 22.33], [5.616, 6.659, 19.452], [7.509, 6.288, 20.188], [7.472, 2.056, 23.871], [3.969, 0.624, 22.342], [0.47, 4.498, 23.798], [2.176, 4.778, 19.594], [5.722, 9.71, 21.852], [2.219, 6.99, 22.032], [5.722, 3.206, 23.437], [2.221, 1.738, 22.048], [2.456, 5.069, 17.598], [5.718, 6.984, 22.04], [7.25, 9.308, 18.459], [2.216, 9.714, 21.846], [9.22, 4.463, 21.847], [2.221, 3.21, 23.432], [5.721, 1.735, 22.055], [5.432, 9.113, 14.652], [4.33, 0.455, 14.875], [9.219, 1.738, 22.05], [7.47, 0.621, 22.343], [6.041, 1.597, 18.359], [5.022, 7.062, 17.564], [9.177, 4.497, 18.37], [2.217, 8.454, 23.426], [5.914, 4.853, 18.305], [5.676, 10.167, 19.479], [0.467, 5.873, 22.325], [7.473, 4.496, 23.805], [9.212, 9.713, 21.85], [5.527, 1.23, 16.488], [9.371, 3.209, 19.835], [0.468, 7.302, 23.852], [9.416, 4.622, 16.42], [2.909, 1.651, 14.848], [1.59, 9.798, 12.474], [0.155, 8.261, 13.099], [7.744, 4.61, 15.856], [3.265, 4.228, 16.195], [1.399, 0.886, 15.197], [3.775, 2.429, 16.425], [10.182, 2.995, 16.11], [2.95, 1.56, 12.741], [4.657, 5.072, 15.557], [10.333, 6.309, 16.998], [6.64, 7.617, 15.336], [5.525, 2.294, 12.611], [0.934, 3.141, 19.836], [6.735, 10.185, 15.786], [0.436, 4.106, 13.412], [1.193, 7.222, 14.618], [3.366, 8.456, 17.448], [6.972, 2.812, 13.581], [5.553, 3.208, 19.758], [9.302, 9.854, 12.317], [1.715, 0.904, 17.89], [4.675, 8.425, 19.633]]}, "structure_after_r2SCAN": {"cell_angstrom": [10.5, 10.5, 29.0], "elements": "O O Si O Si O O O O O Si Si O O O O O O O Si O O Si O O O O O Si O O O O Si O Si O Si O O Si O O O Si O O O Si O Si Si Si Si Si O O O O O O O O O Si Si Si Si O Si O Si O O O Hf O O O O O O O Hf Hf O O O O O Hf Hf O O O O O O Hf Hf O O Hf O Hf O O Hf Hf O Hf Hf O O Hf O Hf O O Hf O O O O O O Hf O Hf O O Hf O O O Hf O Hf Hf O O Hf Hf O Ti Ti O Ce O Ti O O O O O O O O O O Ce O Ce Ti Ce O O O", "tags": "111011001000011111000100110010101011101010011011010000000011000001111111212212121112222111212211112111111221122112221222212122221122111211222112111111111111111111111111", "positions_angstrom": [[1.684, 3.92, 11.767], [10.33, 4.689, 9.54], [1.229, 0.664, 9.143], [2.556, 7.418, 8.598], [1.688, 0.997, 12.047], [8.375, 1.662, 13.394], [2.048, 0.667, 7.772], [3.734, 3.728, 5.838], [1.263, 9.631, 9.676], [0.396, 8.59, 7.554], [4.088, 7.032, 8.248], [5.14, 9.681, 6.719], [4.251, 5.845, 7.161], [0.284, 1.711, 12.522], [6.068, 9.819, 12.706], [0.14, 6.104, 12.008], [0.252, 7.318, 9.811], [4.403, 6.643, 20.04], [7.866, 5.01, 7.449], [4.957, 4.532, 6.522], [5.914, 10.472, 7.921], [8.294, 10.428, 9.051], [1.022, 4.642, 8.412], [4.654, 8.32, 7.458], [8.723, 1.724, 10.817], [6.348, 9.092, 10.133], [7.579, 8.41, 7.75], [7.849, 2.363, 8.188], [0.785, 8.276, 16.008], [9.134, 9.117, 5.677], [6.721, 3.264, 14.973], [1.551, 3.405, 7.5], [7.035, 4.238, 9.846], [1.189, 8.236, 8.902], [6.137, 6.071, 11.692], [10.082, 6.031, 10.491], [4.402, 8.214, 11.521], [7.139, 3.821, 8.268], [3.554, 5.696, 11.508], [9.204, 5.132, 5.306], [2.87, 4.392, 10.805], [6.347, 9.361, 5.644], [3.873, 10.435, 6.046], [2.344, 4.883, 9.346], [5.34, 9.552, 11.321], [7.524, 7.031, 5.563], [7.958, 4.352, 12.367], [1.849, 1.371, 10.459], [2.306, 0.413, 6.188], [4.578, 0.458, 10.903], [7.704, 5.474, 5.9], [7.001, 9.549, 8.744], [0.225, 5.644, 5.694], [2.143, 3.384, 5.958], [7.676, 8.526, 6.124], [5.615, 3.677, 7.739], [6.231, 4.824, 5.494], [2.024, 1.841, 5.454], [4.965, 6.632, 9.506], [10.333, 1.405, 8.783], [0.423, 7.21, 5.238], [0.58, 5.734, 7.287], [1.295, 9.807, 5.522], [1.266, 4.502, 5.129], [0.193, 8.676, 5.962], [4.762, 6.681, 11.11], [7.381, 5.207, 11.102], [8.773, 1.437, 9.21], [8.488, 6.258, 10.574], [9.286, 1.045, 12.214], [3.94, 3.165, 10.603], [4.358, 1.935, 11.569], [9.671, 7.94, 21.912], [9.833, 10.854, 17.046], [7.922, 10.692, 23.686], [6.174, 9.403, 23.306], [2.663, 4.228, 14.48], [2.676, 5.42, 21.722], [0.96, 6.752, 19.979], [4.425, 3.01, 23.744], [10.436, 5.908, 14.602], [9.947, 8.92, 15.249], [3.816, 4.019, 19.276], [9.678, 4.161, 23.31], [0.923, 1.576, 22.211], [6.179, 5.411, 21.725], [0.927, 3.01, 23.739], [4.986, 11.053, 17.544], [1.677, 9.244, 16.912], [7.941, 4.085, 20.242], [9.672, 9.404, 23.304], [9.542, 11.025, 19.354], [4.419, 10.694, 23.68], [7.923, 8.252, 23.732], [4.169, 9.081, 15.465], [8.175, 7.719, 17.532], [4.473, 1.661, 20.106], [9.794, 2.462, 18.381], [7.923, 6.821, 22.206], [0.481, 1.907, 16.759], [7.902, 1.367, 20.19], [10.148, 9.179, 19.14], [6.656, 6.638, 16.404], [0.805, 1.48, 20.151], [9.686, 7.321, 19.017], [4.42, 8.254, 23.732], [4.423, 5.449, 23.678], [2.603, 2.382, 19.581], [8.329, 9.529, 16.582], [0.919, 10.695, 23.676], [4.422, 6.823, 22.206], [6.084, 7.557, 19.349], [7.952, 7.151, 20.1], [7.927, 3.008, 23.747], [4.424, 1.576, 22.218], [0.925, 5.45, 23.673], [2.624, 5.672, 19.462], [6.177, 10.662, 21.727], [2.674, 7.942, 21.908], [6.178, 4.158, 23.312], [2.676, 2.69, 21.924], [2.804, 5.796, 17.411], [6.173, 7.936, 21.916], [7.675, 10.173, 18.398], [2.671, 10.666, 21.722], [9.676, 5.415, 21.722], [2.676, 4.162, 23.308], [6.176, 2.687, 21.93], [5.742, 9.82, 14.647], [4.689, 1.187, 14.803], [9.674, 2.69, 21.926], [7.925, 1.573, 22.219], [6.475, 2.489, 18.212], [5.409, 7.904, 17.484], [9.689, 5.248, 18.327], [2.672, 9.406, 23.301], [6.337, 5.723, 18.238], [6.125, 11.074, 19.397], [0.922, 6.825, 22.2], [7.928, 5.448, 23.68], [9.667, 10.665, 21.725], [5.888, 2.035, 16.4], [9.824, 3.881, 19.767], [0.924, 8.254, 23.728], [9.833, 5.375, 16.388], [3.254, 2.349, 14.714], [1.684, 9.962, 12.482], [0.279, 8.403, 13.094], [8.165, 5.418, 15.896], [3.593, 5.003, 15.976], [1.713, 1.642, 15.061], [4.134, 3.227, 16.255], [10.482, 3.685, 15.878], [3.07, 1.743, 12.66], [5.035, 5.843, 15.46], [10.721, 7.084, 16.974], [7.02, 8.376, 15.281], [5.625, 2.431, 12.41], [1.376, 4.056, 19.745], [7.068, 10.945, 15.743], [0.54, 4.349, 13.516], [1.597, 7.88, 14.626], [3.75, 9.316, 17.502], [7.12, 2.974, 13.315], [6.014, 4.084, 19.681], [9.419, 9.944, 12.271], [2.134, 1.77, 17.79], [5.144, 9.327, 19.547]]}, "run_times": ["melt and quench of 2 cells with the learned potential PET-MAD, 64 runs (168 atoms): 2,435 to 5,540 s each on 4 vCPUs (AMD EPYC, Intel Xeon).", "r²SCAN relaxation, 128 runs (168 atoms): 388 to 6,854 s each on 16 vCPUs (AMD EPYC, Intel Xeon).", "HSE06 single point, 3 runs (168 atoms): 588 to 840 s each on 16 vCPUs (AMD EPYC)."]}